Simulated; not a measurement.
{"formula": "Na2SnGeO5", "space_group": "P4/nmm", "property": "electric field gradients and quadrupole couplings", "method": {"name": "r²SCAN", "program": "dft", "known_error": "In our tests on 74 crystals, 83 quadrupole couplings of various elements lay typically 10% from the measured ones, and within 25% four times in five, though small ones can be far off."}, "notes": ["The gradients are for atoms at rest. Vzz is the tensor's principal value of largest size. A coupling is the size of eQVzz/h, for the isotope's tabulated quadrupole moment Q (Stone, IAEA, INDC(NDS)-0833, 2021). A site's number counts its element's sites in the structure's order.", "Spin–orbit coupling is left out, which can move the gradients at and beside Sn. In our tests it moved some heavy elements' by next to nothing, and Bi's in Bi₂Se₃ by over half.", "The remaining notes are on the crystal's structure and ground state.", "The gap in r²SCAN is typically 20 to 30% too narrow, by our tests."], "values": {"sites": {"Na": {"Vzz_1e21_V_per_m2": -1.24, "asymmetry": 0.26, "Vzz_axis": "at 36° to its shortest bond (to O)", "isotope": "23Na", "quadrupole_coupling_size_MHz": 3.11, "highest_NQR_line_MHz": 1.57}, "Sn": {"Vzz_1e21_V_per_m2": -7.37, "asymmetry": 0.0}, "Ge": {"Vzz_1e21_V_per_m2": 2.04, "asymmetry": 0.0, "isotope": "73Ge", "quadrupole_coupling_size_MHz": 9.66, "highest_NQR_line_MHz": 1.61}, "O1": {"Vzz_1e21_V_per_m2": 10.9, "asymmetry": 0.0, "isotope": "17O", "quadrupole_coupling_size_MHz": 6.77, "highest_NQR_line_MHz": 2.03}, "O2": {"Vzz_1e21_V_per_m2": 10.0, "asymmetry": 0.8, "isotope": "17O", "quadrupole_coupling_size_MHz": 6.2, "highest_NQR_line_MHz": 1.69}}}, "structure": {"origin_choice": 2, "cell": {"a": 6.686, "c": 5.274}, "sites": [["Na", "4d", 0, 0, 0], ["Sn", "2c", 0.25, 0.25, 0.4446], ["Ge", "2b", 0.75, 0.25, 0.5], ["O", "2c", 0.25, 0.25, 0.8099], ["O", "8i", 0.25, 0.5391, 0.3034]], "relaxed_in": "r²SCAN", "starting_structure": "a calculated one from the Open Quantum Materials Database"}, "ground_state": {"method": "r²SCAN", "program": "dft", "energy_above_hull_meV_per_atom": 45, "magnetic_order": "none"}, "run_times": {"this_property": ["r²SCAN single point with electric field gradients (18 atoms, 160 k-points): 29 s on 4 vCPUs (Intel Xeon)."]}}